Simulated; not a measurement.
{"formula": "C7H9NO6S", "space_group": "P-1", "property": "Bader charges", "method": {"name": "r²SCAN+rVV10, with Bader's analysis of the density", "program": "our DFT code", "known_error": "In our tests on over 100 crystals, our DFT code's and VASP's mean charges of an element differed by 0.01 e in the median, and by about 0.3 e at most, in perchlorates, where our DFT code's match a calculation with all the electrons."}, "notes": ["Sites are numbered by element in the order of the structure's list, and are given only where an element's atoms differ by 0.05 e or more.", "A Bader charge is not an oxidation state: in a salt it's usually smaller, and in an alloy it also counts how the atoms share the space.", "Our own script averages the atoms' charges, and gives any maximum of the density on a bond between two like atoms of a non-metal or metalloid to those atoms.", "The remaining notes are on the crystal's structure and ground state.", "In a crystal of molecules, the gap in r²SCAN+rVV10 was typically 35 to 45% narrower than by G₀W₀ in our tests."], "values": {"mean_charges_e": {"C": 0.27, "H": 0.37, "O": -1.34, "N": -1.2, "S": 4.05}, "charges_of_unlike_sites_e": {"C1": -0.01, "C2": 1.66, "C3": 0.26, "C4": 0.0, "C5": -0.02, "C6": -0.01, "C7": 0.01, "H1": 0.53, "H2": 0.67, "H3": 0.54, "H4": 0.52, "H5": 0.12, "H6": 0.66, "H7": 0.11, "H8": 0.08, "H9": 0.1, "O1": -1.25, "O2": -1.23, "O3": -1.33, "O4": -1.42, "O5": -1.41, "O6": -1.42}, "mean_basin_volumes_Å3": {"C": 9.4, "H": 3.6, "O": 16.9, "N": 13.0, "S": 3.6}}, "structure": {"cell": {"a": 5.069, "b": 7.428, "c": 11.769, "alpha": 93.11, "beta": 95.42, "gamma": 91.31}, "sites": [["C", "2i", -0.0072, 0.2415, 0.4856], ["C", "2i", 0.049, 0.7668, 0.3919], ["C", "2i", 0.0846, 0.2542, 0.2591], ["C", "2i", 0.1357, 0.8412, 0.7129], ["C", "2i", 0.1825, 0.8466, 0.5989], ["C", "2i", 0.2139, 0.3365, 0.4555], ["C", "2i", 0.2598, 0.3453, 0.3417], ["H", "2i", 0.0394, 0.7608, 0.9132], ["H", "2i", 0.1722, 0.2573, 0.819], ["H", "2i", 0.2386, 0.3675, 0.1217], ["H", "2i", 0.2505, 0.1414, 0.1213], ["H", "2i", 0.2682, 0.9117, 0.779], ["H", "2i", 0.2972, 0.854, 0.2911], ["H", "2i", 0.3527, 0.9219, 0.5757], ["H", "2i", 0.3481, 0.4019, 0.523], ["H", "2i", 0.4279, 0.4212, 0.3165], ["O", "2i", 0.1183, 0.2907, 0.6846], ["O", "2i", 0.2786, 0.8412, 0.3747], ["O", "2i", 0.2457, 0.2327, 0.899], ["O", "2i", 0.3596, 0.5888, 0.134], ["O", "2i", 0.3606, 0.911, 0.1671], ["O", "2i", 0.3671, 0.7842, 0.9726], ["N", "2i", 0.1374, 0.2515, 0.1396], ["S", "2i", 0.4423, 0.7594, 0.0928]], "relaxed_in": "r²SCAN+rVV10", "starting_structure": "a measured one from the Crystallography Open Database"}, "ground_state": {"method": "r²SCAN+rVV10", "program": "our DFT code", "energy_above_hull_meV_per_atom": 140, "magnetic_order": "none"}, "notes_on_the_results": {"notes": ["The remaining notes are on the crystal's structure and ground state.", "Its volume ends 5% smaller than in the measured structure from which it began. The calculation leaves out thermal and zero-point expansion."]}, "run_times": {"this_property": ["Our DFT code, r²SCAN+rVV10 single point with Bader charges (48 atoms, 100 k-points): 37 s on 16 vCPUs (AMD EPYC)."]}}